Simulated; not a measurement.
{"formula": "Ti2O3", "space_group": "R-3c", "property": "a calculation that gave no result", "of": "the elastic constants, and the bulk, shear and Young's moduli, in a hybrid", "method": {"name": "small strains in a hybrid, starting from the crystal as relaxed in r²SCAN0", "program": "dft", "in_general": "The crystal is strained slightly along each independent direction, in the hybrid that relaxed it and its own magnetic order. Each cell's atoms are relaxed on a coarse k-mesh, and r²SCAN's change of stress on a fine one corrects for that, except in a magnetic or correlated insulator, or where a strain nearly closes r²SCAN's gap. The moduli are Hill's means at 0 K. The DFT code relaxes the crystal and each strained cell's atoms, and gives the stresses. Our own scripts combine them and fit the constants."}, "notes": ["Its times may leave out other runs that it had begun."], "structure": {"cell": {"a": 5.193, "c": 13.649}, "sites": [["Ti", "12c", 0, 0, 0.1458], ["O", "18e", 0.3025, 0, 0.25]], "relaxed_in": "r²SCAN0", "starting_structure": "a measured one from the Crystallography Open Database"}, "notes_on_the_results": {"notes": ["The electrons did not reach self-consistency."]}, "run_times": {"this_calculation": ["r²SCAN0 relaxation in a fixed cell for the elastic constants (10 atoms, 5×5×5 k-mesh, spin-polarised, 1 step): 2.2 min on 16 vCPUs (Intel Xeon).", "r²SCAN0 relaxation in a fixed cell for the elastic constants, with its SCF unconverged, 2 runs (10 atoms, 5×5×5 k-mesh, spin-polarised): 80 s to 3.2 min each on 16 vCPUs.", "Together these used 1.8 vCPU-hours."]}}